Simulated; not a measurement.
{"formula": "Pt2TeSe3", "space_group": "C2/m", "property": "spin–orbit splittings at the band edges", "method": {"name": "r²SCAN with spin–orbit coupling", "program": "dft", "known_error": "In our tests on 11 semiconductors with no atom heavier than tellurium, r²SCAN's split-off energies were typically 5% under the measured ones (in Carrier and Wei, arXiv:cond-mat/0403409), while its gaps are usually too narrow, and its spin splittings have had only one test against measurement (Sakano et al., arXiv:1205.3005)."}, "notes": ["The bands, and so the gap, were made self-consistent with spin–orbit coupling, with no atom moved.", "The crystal has an inversion, which with time reversal keeps every level twofold, so no band's spins are split.", "Coordinates of k are in the reciprocal axes of the conventional cell.", "The remaining notes are on the crystal's structure and ground state.", "Without spin–orbit coupling, a narrow gap in r²SCAN+rVV10 of a compound of Sb, Te, Hg or Tl can be too wide as well as too narrow."], "caution": "Some of these results are doubtful; see the notes after them.", "structure": {"cell": {"a": 15.853, "b": 3.764, "c": 13, "beta": 131.43}, "sites": [["Pt", "4i", 0.2456, 0, 0.1201], ["Pt", "4i", 0.253, 0, 0.6249], ["Te", "4i", 0.1233, 0, 0.1916], ["Se", "4i", 0.1472, 0, 0.7079], ["Se", "4i", 0.362, 0, 0.5468], ["Se", "4i", 0.3615, 0, 0.0506]], "relaxed_in": "r²SCAN+rVV10", "starting_structure": "a calculated one from the Alexandria database"}, "values": {"r²SCAN_gap_without_the_coupling_eV": 0.14, "r²SCAN_gap_with_the_coupling_eV": 0.08, "valence_top_at": "near k = (0.26, 0, −0.35)", "conduction_bottom_at": "near k = (1, 0.26, −0.5)", "valence_spin_splitting_meV": 0, "valence_spin_splitting_coefficient_α_eV_Å": 0, "conduction_spin_splitting_meV": 0, "conduction_spin_splitting_coefficient_α_eV_Å": 0}, "ground_state": {"method": "r²SCAN+rVV10", "program": "dft", "energy_above_hull_meV_per_atom": 34, "magnetic_order": "none"}, "notes_on_the_results": {"notes": ["In so narrow a gap the coupling may have inverted the bands, which this calculation doesn't check.", "Without the coupling, neither edge is a threefold level that lies clear of the other bands, so no split-off energy is given."]}, "run_times": {"this_property": ["r²SCAN single point, 2 runs (12 atoms): 17 s (36 k-points) and 20 s (120 k-points) on 4 vCPUs (AMD EPYC).", "r²SCAN single point with band energies, 3 runs (12 atoms, 80 k-points): from 12 s (bands at 45 k-points) to 18 s (bands at 127 k-points) on 16 vCPUs (AMD EPYC), summing to 45 s.", "r²SCAN+SOC single point with band energies (12 atoms, 54 k-points, with a search for the band edges over many further k-points): 27 s on 16 vCPUs (AMD EPYC).", "Together these used 22 vCPU-minutes."]}}